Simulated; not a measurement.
{"formula": "Li2MgSnBr6", "space_group": "R3", "property": "band gap", "method": {"name": "HSE06, without phonons or spin–orbit coupling, but for the values that name the coupling", "program": "dft", "known_error": "In our tests on 31 oxides and halides of Zn, Cd, Ga, In, Ge, Sn or Sb, HSE06's gap was nearly always narrower than the measured one, by 0.55 eV on average."}, "notes": ["HSE06's band edges were sought on its k-mesh, at points where the ground state's bands lie at or near their edges, and where its own levels pointed to a narrower gap. So a place that symmetry doesn't fix is usually taken from those bands, and is only rough.", "The change that spin–orbit coupling makes to the gap is from HSE06 made self-consistent with it.", "Coordinates of k are in the reciprocal axes of the conventional cell."], "values": {"band_gap_eV": 3.95, "gap_type": "indirect", "valence_top_at": "near k = (0, 0.2, 1)", "conduction_bottom_at": "zone-boundary point k = (0, 0, 1.5)", "least_direct_gap_eV": 4.0, "least_direct_gap_at": "zone-boundary point k = (0, 0, 1.5)", "band_gap_with_spin_orbit_eV": 3.87, "least_direct_gap_with_spin_orbit_eV": 3.94}, "structure": {"cell": {"a": 6.903, "c": 19.032}, "sites": [["Li", "3a", 0, 0, 0], ["Li", "3a", 0, 0, 0.493], ["Mg", "3a", 0, 0, 0.6842], ["Sn", "3a", 0, 0, 0.1904], ["Br", "9b", 0.0014, 0.3353, 0.7541], ["Br", "9b", 0.0145, 0.6313, 0.2608]], "relaxed_in": "r²SCAN+rVV10", "starting_structure": "a calculated one from the Alexandria database"}, "ground_state": {"method": "r²SCAN+rVV10", "program": "dft", "energy_above_hull_meV_per_atom": 45, "band_gap_eV": 3.47, "band_gap_with_spin_orbit_eV": 3.39, "magnetic_order": "none"}, "notes_on_the_results": {"notes": ["At their nearest, the two edges' k-points lie 0.27 Å⁻¹ apart."]}, "run_times": {"this_property": ["HSE06 single point with band energies, 2 runs (10 atoms): 23 s (16 k-points, bands at 3 k-points) and 31 s (25 k-points, bands at 5 k-points) on 16 vCPUs (Intel Xeon).", "HSE06+SOC single point with band energies (10 atoms, 16 k-points, bands at 3 k-points): 3.1 min on 16 vCPUs (Intel Xeon).", "Together these used 63 vCPU-minutes."]}}